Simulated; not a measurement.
{"formula": "HfAu2", "space_group": "I4/mmm", "property": "relaxed structure and ground state", "method": {"name": "BEEF-vdW", "program": "VASP 6.6.1", "in_general": "The crystal is relaxed with density functional theory in VASP, a plane-wave PAW code, using BEEF-vdW, a nonlocal van der Waals functional that was trained on molecules, solids and surfaces, with spin. DFT starts from a learned potential's guess (PET-MAD or PET-OMat) where that lies near the starting structure, and from the starting structure too where the guess goes far. A few collinear magnetic orders are tried wherever a moment survives, and the relaxation keeps the starting symmetry unless such an order lowers it. All this is at 0 K, for perfectly ordered crystals, without zero-point energy, spin–orbit coupling or a Hubbard U. VASP gives the energies, forces and stresses, and our own optimiser moves the atoms and the cell, with the stress corrected for the finite cutoff."}, "values": {"volume_Å3_per_atom": 19.03, "density_g_per_cm3": 16.65, "formation_energy_eV_per_atom": -0.481, "band_gap_eV": 0.0, "magnetic_order": "none"}, "structure": {"cell": {"a": 3.586, "c": 8.879}, "sites": [["Hf", "2a", 0, 0, 0], ["Au", "4e", 0, 0, 0.3334]], "relaxed_in": "BEEF-vdW", "starting_structure": "a calculated one from the Materials Project", "before_relaxation": {"space_group": "I4/mmm", "cell": {"a": 3.546, "c": 8.713}, "sites": [["Hf", "2a", 0, 0, 0], ["Au", "4e", 0, 0, 0.3326]]}}, "notes_on_the_results": {"notes": ["Relaxed HfAu₂: space group I4/mmm, 3 atoms in the primitive cell, 19.03 Å³ per atom, 16.65 g/cm³", "Neighbours: Hf has 10 Au (8 at 2.94 and 2 at 2.96 Å) and 4 Hf at 3.59 Å. Au has 5 Hf (4 at 2.94 and 1 at 2.96 Å) and 5 Au (4 at 2.94 and 1 at 2.96 Å).", "Formation energy: −0.481 eV per atom, from hcp Hf (space group P6_3/mmc) and fcc Au (space group Fm-3m).", "Magnetism: no moments. No lower state came from starting with parallel spins.", "Band gap (BEEF-vdW): none, so it is a metal. The density of states at the Fermi level, averaged over about 0.1 eV, is 0.63 per eV per atom."]}, "run_times": {"this_calculation": ["VASP, BEEF-vdW single point, 3 runs (3 atoms, light settings): from 20 s (400 k-points) to 43 s (400 k-points, spin-polarised) on 16 vCPUs, summing to 89 s.", "The learned potential PET-OMat, finite-difference Hessian to precondition DFT's relaxation, 2 runs (3 atoms): 7 s each on 4 vCPUs (Intel Xeon).", "VASP, BEEF-vdW relaxation, 2 runs (3 atoms, 3 steps): 55 s (400 k-points) and 3.0 min (1,944 k-points) on 16 vCPUs.", "VASP, BEEF-vdW single point with band energies (3 atoms, 864 k-points, bands at 184 k-points): 44 s on 16 vCPUs (Intel Xeon).", "Together these used 1.7 vCPU-hours."]}}